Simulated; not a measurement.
{"formula": "BeO", "space_group": "P6_3mc", "property": "point defect", "of": {"defect": "Ga on Be's site"}, "method": {"name": "DD-RSH-CAM supercell at one k-point, with the atoms relaxed from where r²SCAN left them after a search in PBEsol, and corrected for its size, with r²SCAN's changes of energy in a larger supercell of 224 atoms", "program": "VASP 6.6.1, with our DFT code for the band gap and the permittivities, and pydefect 0.10.1 for the correction", "known_error": "Seventeen donors' levels were 0.19 eV from measured ones on average, but the six deeper than 0.1 eV were 0.4 off and the worst 1.7; those tests had no larger supercell and no relaxation in the hybrid."}, "notes": ["Charges from +1 to −3 were calculated, in a supercell of 104 atoms whose images lie 9.7 Å apart. There, at one mean-value k-point, away from Γ, VASP relaxed 17 defect structures with PBEsol, and then, with r²SCAN, the best at each charge that the defect held. A relaxation stops, often at its first step in the second functional, once it is predicted to gain under 4 meV more in the first or 8 meV in the second, and that gain is counted. One that runs out of steps may have up to 50 meV left. The size correction (after Kumagai and Oba) uses a static permittivity of 6.7 to 7.5 by axis.", "VASP then relaxed the perfect cell and five of the defect's structures in DD-RSH-CAM, on the same lattice. The perfect cell's atoms hardly moved. The valence-band top is the perfect cell's highest level, moved by r²SCAN's step from its k-point to the true top, and the gap of 11.7 eV is DD-RSH-CAM's by our DFT code. DD-RSH-CAM's share of exact exchange falls from 100% at short range to 34% at long range, which is the inverse of the crystal's electronic permittivity, and is half way between at 0.3 Å.", "Only the nearest neighbours are listed, so longer bonds may be left out.", "In our tests on nine oxides of Zn, Cd or main-group metals, DD-RSH-CAM's gap was always wider than the measured one, by 0.7 eV on average. So this gap may be too wide, and levels may lie nearer one edge or both than is given.", "The remaining notes are on the crystal's structure and ground state.", "The gap in r²SCAN is typically 20 to 30% too narrow, by our tests."], "caution": "Some of these results are doubtful; see the notes after them.", "structure": {"cell": {"a": 2.691, "c": 4.37}, "sites": [["Be", "2b", "1/3", "2/3", 0], ["O", "2b", "1/3", "2/3", 0.3777]], "relaxed_in": "r²SCAN", "starting_structure": "a measured one from the Crystallography Open Database"}, "values": {"host_band_gap_eV": 11.71, "stable_charges": [1, -1, -3], "transition_levels": [{"charges": "+1/-1", "above_valence_band_eV": 8.65, "below_conduction_band_eV": 3.06}, {"charges": "-1/-3", "above_valence_band_eV": 10.22, "below_conduction_band_eV": 1.49}]}, "ground_state": {"method": "r²SCAN", "program": "our DFT code", "energy_above_hull_meV_per_atom": 0, "magnetic_order": "none"}, "notes_on_the_results": {"notes": ["With r²SCAN, VASP also relaxed the states that are stable or nearly so in a larger supercell, of 224 atoms whose images lie 12.5 Å apart, and corrected them likewise. That changed their energies by −0.05 eV at +1, −0.07 eV at 0, −0.13 eV at −1, −0.26 eV at −2 and −0.77 eV at −3. DD-RSH-CAM wasn't run in that cell, and its energies at those charges are given the same changes. A still larger cell might move a level by up to as much again, either way.", "As the Fermi level rises through the gap, the defect's charge goes from +1 to −1, then −3. (+1/−1) lies 8.65 eV above the valence-band top and 3.06 eV below the conduction-band bottom. It takes more than one electron at once (negative U), and there the charge 0 lies 0.20 eV higher. (−1/−3) lies 10.22 eV above the valence-band top and 1.49 eV below the conduction-band bottom. It takes more than one electron at once (negative U), and there the charge −2 lies 0.29 eV higher.", "Counting from the valence-band top, the study from r²SCAN's energies, in HSE06's gap of 9.6 eV, has (+1/−1) at 7.07 eV; (−1/−3) at 8.83 eV. That puts (+1/−1) 2.50 eV and (−1/−3) 0.75 eV below HSE06's conduction-band bottom.", "At a charge of +1, it has 4 O at 1.80 Å, where Be had 4 O at 1.64 Å. At a charge of −1, it has 4 O at 2.00 to 2.35 Å, where Be had 4 O at 1.64 Å, and one O atom has moved 0.8 Å away from the defect's site. At a charge of −3, it has 4 O at 2.04 to 2.49 Å and 4 Be at 2.19 to 2.49 Å, where Be had 4 O at 1.64 Å and 1 Be at 2.68 Å, and lies 0.4 Å off the site, and 2 O atoms have moved 0.6 to 0.7 Å away from the defect's site.", "The defect's own relaxation in DD-RSH-CAM gained 0.01 eV at +1, 0.05 eV at 0, 0.03 eV at −1, 0.03 eV at −2 and 0.12 eV at −3.", "The following capture's numbers are only for information, and aren't settled, since one of its two states isn't counted as stable. At a charge of −1 the defect can capture a hole from the valence-band top, which frees 8.45 eV. The atoms then move, by 2.9 amu^½ Å in mass-weighted distance, and give 1.95 eV to phonons, so the emission peaks at 6.49 eV. Of that relaxation, 0.43 eV is the correction for the cell's size, mostly for the ions' polarisation beyond it. The motion and its forces are only those within the cell. By the forces that set off that motion, the phonons' mean energy is 83 meV, and so the Huang–Rhys factor is 24. That makes the band 0.95 eV wide at half its height in the cold, and 0.99 eV at 300 K. The two states' parabolas cross 5.4 eV up, which is the classical barrier to capture without light. Any error in DD-RSH-CAM's gap passes into these energies. This capture is at the level (0/−1), 8.45 eV above the valence-band top and 3.26 eV below the conduction-band bottom. That isn't among the levels above, since the state at a charge of 0 misses being stable by 0.20 eV where it comes nearest. In that state, with one unpaired electron and 41% of the atoms' spin on one Ga, it has 4 O at 1.90 to 1.94 Å, where Be had 4 O at 1.64 Å."]}, "run_times": {"this_property": ["Our DFT code, r²SCAN DFPT permittivity and Born charges with their ground state (4 atoms, 486 k-points, 486-point k-mesh for the density and further k-points of its own for the field's response): 7 s on 4 vCPUs (Intel Xeon Platinum 8259CL).", "Our DFT code, RPA@r²SCAN dielectric matrix at one q-point with its ground state (4 atoms, 18 k-points, 246 empty bands, 150 eV screening cutoff): 2 s on 4 vCPUs (Intel Xeon).", "Our DFT code, DD-RSH-CAM single point (4 atoms, 245 k-points): 3 s on 16 vCPUs (Intel Xeon).", "Our DFT code, r²SCAN single point (4 atoms, 486 k-points): 7 s on 4 vCPUs (Intel Xeon Platinum 8259CL).", "Our DFT code, HSE06 single point (4 atoms, 245 k-points): 2 s on 16 vCPUs (AMD EPYC).", "Our DFT code, r²SCAN single point with band energies (4 atoms, 847 k-points, bands at 4 k-points): 4 s on 4 vCPUs (AMD EPYC).", "Our DFT code, r²SCAN DFPT Γ-point phonons, permittivity and Born charges with their ground state (4 atoms, 486 k-points, 486-point k-mesh for the density and further k-points of its own for the field's response): 9 s on 4 vCPUs (AMD EPYC).", "pydefect, finite-size charge corrections, 27 runs: 2 to 3 s each on 4 vCPUs, summing to 60 s.", "Its runs, timed or not, include those on the perfect crystal, and the semilocal search for the defect's structures."]}}